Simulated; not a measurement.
{"title": "Diffusion of Sb through HfB₂, by Hf vacancies", "series": ["Guests in HfB₂, on the Hf site", "Sb in conducting borides, oxides and phosphides, on a metal's site"], "method": "Plane-wave PAW DFT in our DFT code, in a neutral periodic cell of the ideal crystal, of fixed size, at 0 K, with no zero-point energy or spin–orbit coupling. The learned potential PET-OMat-S 1.0 proposed starting structures, and gives none of the values. r²SCAN relaxed them with quicker settings: a 2×2×2 k-mesh, a smearing of 0.2 eV, coarser grids, larger cores for a host's late metals, and plane waves that fade out around 390 eV. r²SCAN's energies are single points at those structures, on a 5×5×5 mesh (interpolated from a coarser one) with that cutoff at 390 eV and a search for lower electronic and magnetic states, and are extrapolated from a smearing of 0.1 eV to none. PBEsol, RPBE and optB86b-vdW gave single points on the coarse mesh, with spin only where r²SCAN has moments and with those structures stretched to each one's own lattice, and take r²SCAN's correction for the mesh.", "search": "The potential found 11 forms and tried 76 paths between them. r²SCAN then made 16 relaxations, screened the saddles that could matter by single points, and made 9 climbing-image elastic bands, from bent starts. No saddle's vibrations were calculated. The search allows one vacancy, within 5.7 Å of the guest, and at most one host atom on a wrong site, so it leaves out clusters of vacancies. This is diffusion through the perfect lattice, while in a real film grain boundaries are often much faster.", "definitions": "The migration barrier is the highest saddle of the lowest path found on which the guest can travel without end, over the defect's lowest form. The pair has to travel as a whole, so the vacancy must also get round the guest, or leave it and come back. A binding energy is positive where the two attract. The activation energies are the highest saddle over the lone guest on its site, with and without the cost of making the vacancy, and hold at low temperature while few guests are paired. But where a vacancy costs less than the binding energy, most guests on these sites are paired in equilibrium, so the one with equilibrium vacancies counts from the pair, and equals the migration barrier. Clusters aren't allowed for. A guest that prefers another sort of site has to pay that difference too. A removed host atom goes to a reservoir at either of two limits. Each is where the host meets that pure element (hexagonal close-packed Hf; α-rhombohedral B) or, if that comes first, where the other element's vacancies cost nothing. Each method has its own limits, which are named as in r²SCAN. These are outer bounds, which ignore antisites, the host's other compounds and any that the guest would form. A relaxation volume is by how much the defect would swell the crystal at a fixed shape (which the bulk modulus also assumes), and directions are on the conventional cell's three axes.", "known_errors": "Against measurements, the main method's activation energies with equilibrium vacancies, taken at a pure element's chemical potential or midway between the two and not at these records' narrower limits, were 51% off on average (2.25 eV, and at worst 101% too high, for Mo in MoSi₂) for 10 cases in TiC, ZrC, NbC, NiAl, MoSi₂, TiSi₂, CoSi₂ and TiN, and 9 were too high. That misses our mark for the values. The other functionals erred alike. The cell's size and the search's limits explain a part. The rest, which wasn't tested, is probably that real samples are off stoichiometry, and diffuse by clusters of defects or along boundaries. So diffusion in a real film may be many decades faster. The barrier wasn't checked apart from the other terms. In tests, a final mesh 1.6 times as dense moved 9 barriers by 0.01 eV on average (0.4% of their size, and 0.03 eV at most), and 21 vacancies' formation energies by 0.03 eV on average (1.4% of their size, and 0.13 eV at most). Cells of twice the size moved 14 barriers by 0.09 eV on average (3.0% of their size, and 0.39 eV at most), and 12 vacancies' formation energies by 0.07 eV on average (2.3% of their size, and 0.29 eV at most). VASP in our DFT code's place moved 7 barriers by 0.01 eV on average (0.3% of their size, and 0.02 eV at most), and 4 vacancies' formation energies by 0.01 eV on average (0.3% of their size, and 0.02 eV at most). The search can miss a lower path or form. Of 53 routes that a test searched again, twice as hard and with other potentials, 4 ended with a saddle or a resting form over 0.1 eV lower, and 2 with one that much higher, by up to 23% of the barrier. Binding energies are less sure in proportion. The denser mesh moved 7 of them by 0.03 eV on average (9% of their size, and 0.06 eV at most), and the larger cells moved 10 by 0.04 eV (10%, and 0.14 eV at most).", "doubts": ["Some of these results are doubtful; see the notes after them."], "host": {"name": "HfB₂", "structure": "AlB₂ type", "space_group": "P6/mmm (191)", "r²SCAN lattice constants, Å": [3.137, 3.137, 3.479], "r²SCAN bulk modulus, GPa": 258, "supercell": "192 sites, at least 12.55 Å from their images", "formation energy, eV per atom": {"r²SCAN": -1.07, "PBEsol": -1.08, "RPBE": -0.98, "optB86b-vdW": -1.04}, "r²SCAN mean Bader charges, e": {"Hf": 1.7, "B": -0.85}, "r²SCAN chemical potentials, in eV from the pure elements'": {"Hf-rich": {"Hf": 0.0, "B": -1.6}, "B-rich": {"Hf": -3.21, "B": 0.0}}}, "values": {"migration barrier, eV": {"r²SCAN": 5.31, "PBEsol": 5.52, "RPBE": 5.17, "optB86b-vdW": 5.33}, "vacancy's formation energy, eV": {"against pure Hf": {"r²SCAN": 4.62, "PBEsol": 5.1, "RPBE": 4.33, "optB86b-vdW": 4.76}, "Hf-rich": {"r²SCAN": 4.62, "PBEsol": 5.1, "RPBE": 4.33, "optB86b-vdW": 4.76}, "B-rich": {"r²SCAN": 1.41, "PBEsol": 1.86, "RPBE": 1.39, "optB86b-vdW": 1.63}}, "activation energy with equilibrium vacancies, eV": {"Hf-rich": {"r²SCAN": 9.25, "PBEsol": 10.03, "RPBE": 8.96, "optB86b-vdW": 9.5}, "B-rich": {"r²SCAN": 6.04, "PBEsol": 6.79, "RPBE": 6.02, "optB86b-vdW": 6.37}}, "binding energy of the lowest pair, eV": {"r²SCAN": 0.68, "PBEsol": 0.59, "RPBE": 0.55, "optB86b-vdW": 0.59}, "activation energy at a fixed concentration of vacancies, eV": {"r²SCAN": 4.63, "PBEsol": 4.93, "RPBE": 4.63, "optB86b-vdW": 4.74}, "r²SCAN binding energy of a pair 5.43 Å apart, partly with the quicker settings, eV": 0.0, "the path's highest hop that moves the guest": {"in which": "the guest moves 2.25 Å", "its top over the lowest pair, eV": {"r²SCAN": 0.81, "PBEsol": 0.97, "RPBE": 0.98, "optB86b-vdW": 0.92}}, "directions": "That barrier is for travel within the (0 0 1) plane or any equivalent. A vacancy that goes further than 5.7 Å from the guest wasn't tried, and might open more directions at that barrier.", "migration barrier in all three dimensions (an upper bound), eV": {"r²SCAN": 9.17, "PBEsol": 9.25, "RPBE": 8.61, "optB86b-vdW": 8.99}, "agreement": "r²SCAN, PBEsol, RPBE and optB86b-vdW put the migration barrier from 5.17 to 5.52 eV, a spread of 7% of r²SCAN's value."}, "rates": {"about": "Each is log₁₀ of a rate in s⁻¹, as ν exp(−E/kT) with that functional's energy. ν is 3.9 THz, the frequency in a sine-shaped well of the limiting hop's r²SCAN height, length and mass. That leaves out the entropy and the number of equivalent hops, which can add two or more decades, and an error of 0.1 eV is 0.75 decades at 400 °C.", "one pair's passages over the highest saddle": {"100 °C": {"r²SCAN": -59.1, "PBEsol": -61.9, "RPBE": -57.3, "optB86b-vdW": -59.4}, "400 °C": {"r²SCAN": -27.2, "PBEsol": -28.7, "RPBE": -26.2, "optB86b-vdW": -27.3}, "800 °C": {"r²SCAN": -12.3, "PBEsol": -13.3, "RPBE": -11.7, "optB86b-vdW": -12.4}}}, "the lowest form, in r²SCAN": {"form": "The guest is on a site of Hf, 0.44 Å from its centre. Empty site: Hf (2.7 Å from the guest).", "guest's nearest atoms' distances, Å": {"B": [2.36, 2.36, 2.36, 2.36, 2.62, 2.62, 2.62, 2.63, 2.84, 2.84, 2.84, 2.84], "Hf": [2.92, 2.92]}, "guest's Bader charge, e": 0.84, "guest's Bader volume, Å³": 16.1, "guest's moment, μB": 0.0, "relaxation volume, Å³": 2.5, "atoms around the guest (x y z from it, Å)": "B -1.38 -0.54 -1.83; B -1.38 -0.54 1.83; B 0.22 -1.47 1.83; B 0.22 -1.47 -1.83; B -1.36 1.31 1.82; B -1.36 1.31 -1.82; B 1.81 -0.53 1.82; B 1.81 -0.53 -1.82; B 0.22 2.19 1.79; B 0.22 2.19 -1.79; B 1.79 1.28 1.79; B 1.79 1.28 -1.79; Hf -2.90 0.36 0.00; Hf 1.77 -2.33 0.00; Hf 3.33 0.38 0.00; Hf -1.34 3.07 0.00"}, "the highest saddle, in r²SCAN": {"on a hop in which": "an atom of Hf moves 3.08 Å", "that atom's nearest atoms' distances, Å": {"B": [2.15, 2.15, 2.36, 2.36, 2.67, 2.67, 2.68, 2.68], "Sb": [2.62]}, "guest's nearest atoms' distances, Å": {"B": [2.36, 2.36, 2.47, 2.47, 2.48, 2.48, 2.73, 2.73, 2.74, 2.74], "Hf": [2.62, 2.82, 2.82]}, "guest's Bader charge, e": 0.51, "guest's Bader volume, Å³": 15.3, "guest's moment, μB": 0.0, "relaxation volume, Å³": 9.0, "atoms around the guest (x y z from it, Å)": "B 1.25 -0.71 -1.87; B 1.25 -0.71 1.87; B -0.37 -1.61 -1.84; B -0.37 -1.61 1.84; B 1.22 1.14 -1.84; B 1.22 1.14 1.84; Hf -2.26 1.32 0.00; B -1.96 -0.64 -1.80; B -1.96 -0.64 1.80; B -0.42 2.03 -1.80; B -0.42 2.03 1.80; Hf 1.23 -2.53 0.00; Hf 2.81 0.22 0.00; B -1.93 1.13 -2.12; B -1.93 1.13 2.12; Hf -1.94 -2.42 0.00; Hf 1.13 2.90 0.00"}, "path": {"about": "Energies here are r²SCAN's with the quicker settings, over form A, which is the lowest with the final ones. These hops can be repeated without end, and each round advances the guest by 1.57 Å along [0 1 0] on average.", "forms": {"A": {"energy, eV": 0.0, "form": "The guest is on a site of Hf, 0.44 Å from its centre. Empty site: Hf (2.7 Å from the guest)."}}, "hops": [{"from": "A", "to": "A", "in which": "an atom of Hf moves 3.08 Å", "top, eV": 5.27}, {"from": "A", "to": "A", "in which": "the guest moves 2.25 Å", "top, eV": 0.89}]}, "notes_on_the_results": {"doubts": ["A host atom's hop limits the path, and atoms can take wrong sites well under its top. Cycles with two host atoms on wrong sites weren't tried, so the barrier is an upper bound."]}, "run_times": ["r²SCAN relaxation of the perfect supercell, in our DFT code (192 atoms): 156 s on 16 vCPUs (AMD EPYC).", "r²SCAN single points at the full cutoff, on the fine mesh with a search for lower electronic states, and on the coarse mesh, in our DFT code, 2 runs (191 to 192 atoms): 618 to 820 s each on 32 vCPUs (AMD EPYC, Intel Xeon).", "single points in PBEsol, RPBE, optB86b-vdW, in our DFT code, 2 runs (191 to 192 atoms): 311 to 330 s each on 8 vCPUs (AMD EPYC).", "relaxations of a reference crystal or molecule in each functional, in our DFT code, 8 runs (2 to 36 atoms): 8 to 56 s each on 8 vCPUs (AMD EPYC).", "a search for forms and paths with the learned potential PET-OMat-S 1.0, which only proposes structures (191 atoms): 1,946 s on 8 vCPUs (AMD EPYC).", "a stretch of the search for the lowest path, which is many r²SCAN relaxations and elastic bands, in our DFT code (191 atoms): 356 s on one H100.", "r²SCAN single points at the full cutoff, on the fine mesh with a search for lower electronic states, and on the coarse mesh, in our DFT code, 5 runs (191 to 192 atoms): 39 to 51 s each on one H100.", "single points in PBEsol, RPBE, optB86b-vdW, in our DFT code, 2 runs (191 to 192 atoms): 12 to 29 s each on one H100.", "a search for single sites' forms with the learned potential PET-OMat-S 1.0, which only proposes structures, 2 runs (191 to 192 atoms): 127 to 1,089 s each on 4 vCPUs (AMD EPYC).", "r²SCAN relaxations of one site, in our DFT code, 2 runs (191 to 192 atoms): 166 to 292 s each on 8 vCPUs (AMD EPYC, AMD EPYC 9755)."]}